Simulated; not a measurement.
{"material": "rock-salt BaO with 2 Ca for Ba in 16 formula units, with its cations in a quasi-random order, stress-free", "wanted": "its energy against competing phases", "series": ["rock-salt MO with 2 Ca for M in 16 formula units, with its cations in a quasi-random order, stress-free: M changes", "rock-salt BaO with 2 M for Ba in 16 formula units, with its cations in a quasi-random order, stress-free: M changes", "rock-salt BaO with n times 1 Ca for Ba, with its cations in a quasi-random order, stress-free: the share changes"], "method": "Plane-wave PAW DFT in VASP 6.6.1 (a patched build, r10), at 0 K and without spin, in a neutral periodic cell, Ba₁₄Ca₂O₁₆. It has a cutoff of 600 eV, mostly the GW potentials, a correction for Pulay stress, and 16 k-points, moved a quarter of a step off Γ. Its cations' order is the one in that cell whose pair correlations are nearest to a random alloy's. The learned potential PET-MAD searched for distortions from 34 shaken starts, and PBEsol relaxed its lowest minimum. Each functional relaxed the atoms and the lattice itself, and went on downhill wherever a vibration at Γ was unstable, alone or with a strain, whose stiffness was taken from the learned potential. So only distortions with this cell's period were tried. Each other phase has its own search and relaxations, in a cell and on a k-mesh of its own. HSE06's energies are for the r²SCAN+rVV10 structures, as PBEsol's on a fine k-mesh plus the hybrid's change from it on a coarse one.", "definitions": "A formula unit is that of the undoped host, BaO, with its share of any added or missing atoms. Energies have no zero-point or thermal part, and no surfaces. A cell's framework is the bonds of the cations on Ba's sites, up to 1.3 times each one's mean length. The cell counts as its phase while it keeps most of the ideal framework's bonds, gains few others, and keeps roughly its shape, so it may be tilted, distorted, or rebuilt around a dopant. Coordinations are Hoppe's effective ones. Other compounds of these elements, which weren't tried, may lie lower.", "known_errors": ["Against measurements, where the first method is judged by marks that were set beforehand.", "Whether (Be,Mg)O films grow as rock salt or as wurtzite, in r²SCAN+rVV10, PBEsol, the LDA and HSE06: it's right in 2, 2, 2 and 2 of 2 (mark 100%). That passes.", "No energy of splitting has a check against measurements.", "In four cases, finer k-meshes moved these energies by up to 1.5 meV per formula unit (6% of that difference), and HSE06's by up to 4 meV (1% of that one).", "A doped cell is one arrangement, and not an average over them. So the arrangement, and the cell's shape, can decide the sign of a change, and of a trend with the share.", "The learned potential slightly favours polar forms. Of the first 135 cells that were searched again from another seed, two ended lower, by 1 and 4 meV per formula unit. "], "a_formula_unit_could_split_into": {"rock-salt BaO": 0.875, "rock-salt CaO": 0.125}, "its energy over the compounds into which it could split, in meV per formula unit": {"r²SCAN+rVV10": 87.8, "PBEsol": 78.4, "LDA": 84.4, "HSE06": 83.7, "methods_agree_on_the_sign": "yes"}, "each_phase_in_r²SCAN+rVV10": {"rock-salt": {"space_group": "Fmmm", "a_b_c_A": [5.436, 5.438, 5.438], "volume_per_formula_unit_A3": 40.19, "mean_bond_A_and_coordination": {"Ca": [2.547, 6.0], "Ba": [2.736, 5.9]}, "framework's_bonds": {"ideal": 96, "lost": 0, "new": 0}, "largest_shift_from_an_ideal_site_A": 0.2, "HSE06_gap_eV": 3.34}, "rock-salt BaO": {"space_group": "Fm-3m", "a_b_c_A": [5.521, 5.521, 5.521], "volume_per_formula_unit_A3": 42.08, "mean_bond_A_and_coordination": {"Ba": [2.761, 6.0]}, "framework's_bonds": {"ideal": 48, "lost": 0, "new": 0}, "largest_shift_from_an_ideal_site_A": 0.0, "HSE06_gap_eV": 3.31}, "rock-salt CaO": {"space_group": "Fm-3m", "a_b_c_A": [4.777, 4.777, 4.777], "volume_per_formula_unit_A3": 27.25, "mean_bond_A_and_coordination": {"Ca": [2.388, 6.0]}, "framework's_bonds": {"ideal": 48, "lost": 0, "new": 0}, "largest_shift_from_an_ideal_site_A": 0.0, "HSE06_gap_eV": 5.34}}, "run_times": ["a search with the learned potential PET-MAD, 3 runs (16 to 32 atoms): 34 to 72 s each on 16 vCPUs (AMD EPYC, Intel Xeon).", "PBEsol relaxation in VASP, 3 runs (32 atoms): 503 to 1,081 s each on 32 vCPUs (AMD EPYC, Intel Xeon).", "PBEsol forces on displaced atoms in VASP, 8 runs (32 atoms): 1,262 to 2,209 s each on 32 vCPUs (AMD EPYC, Intel Xeon).", "r²SCAN+rVV10 relaxation in VASP, 3 runs (32 atoms): 1,860 to 2,336 s each on 32 vCPUs (AMD EPYC).", "PBEsol permittivity and Born charges by perturbation theory in VASP, 2 runs (32 atoms): 2,505 to 2,955 s each on 32 vCPUs (AMD EPYC, Intel Xeon).", "r²SCAN+rVV10 forces on displaced atoms in VASP, 10 runs (32 atoms): 815 to 3,444 s each on 32 vCPUs (AMD EPYC, Intel Xeon).", "r²SCAN+rVV10 relaxation under constant forces in VASP, 3 runs (32 atoms): 4,214 to 5,808 s each on 32 vCPUs (Intel Xeon).", "r²SCAN+rVV10 levels on a fine mesh in VASP (32 atoms): 697 s on 32 vCPUs (Intel Xeon).", "PBEsol relaxation under constant forces in VASP, 2 runs (32 atoms): 1,004 to 1,331 s each on 32 vCPUs (AMD EPYC).", "PBEsol levels on a fine mesh in VASP, 2 runs (32 atoms): 376 to 432 s each on 32 vCPUs (Intel Xeon).", "LDA relaxation in VASP (32 atoms): 529 s on 32 vCPUs (Intel Xeon).", "LDA forces on displaced atoms in VASP, 6 runs (32 atoms): 258 to 1,585 s each on 32 vCPUs (AMD EPYC, Intel Xeon).", "LDA permittivity and Born charges by perturbation theory in VASP (32 atoms): 1,706 s on 32 vCPUs (AMD EPYC).", "LDA relaxation under constant forces in VASP, 2 runs (32 atoms): 547 to 1,231 s each on 32 vCPUs (AMD EPYC, Intel Xeon).", "LDA levels on a fine mesh in VASP (32 atoms): 511 s on 32 vCPUs (Intel Xeon).", "HSE06 single point in VASP, 3 runs (16 to 32 atoms): 238 to 2,106 s each on 32 vCPUs (AMD EPYC, Intel Xeon).", "dielectric-dependent hybrid single point in VASP (32 atoms): 2,029 s on 32 vCPUs (AMD EPYC).", "PBEsol relaxation in VASP, 4 runs (16 atoms): 96 to 214 s each on 16 vCPUs (AMD EPYC).", "PBEsol forces on displaced atoms in VASP, 2 runs (16 atoms): 248 to 486 s each on 16 vCPUs (AMD EPYC).", "r²SCAN+rVV10 relaxation in VASP, 2 runs (16 atoms): 951 to 1,218 s each on 16 vCPUs (AMD EPYC).", "PBEsol permittivity and Born charges by perturbation theory in VASP, 2 runs (16 atoms): 528 to 1,070 s each on 16 vCPUs (AMD EPYC).", "r²SCAN+rVV10 forces on displaced atoms in VASP, 3 runs (16 atoms): 663 to 1,448 s each on 16 vCPUs (AMD EPYC).", "LDA relaxation in VASP, 2 runs (16 atoms): 184 to 287 s each on 16 vCPUs (AMD EPYC).", "LDA forces on displaced atoms in VASP, 2 runs (16 atoms): 131 to 439 s each on 16 vCPUs (AMD EPYC).", "PBEsol levels on a fine mesh in VASP, 2 runs (16 atoms): 185 to 188 s each on 16 vCPUs (AMD EPYC)."]}